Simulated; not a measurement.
{"formula": "MgZnSnSe4", "space_group": "I-4", "property": "piezoelectric response", "method": {"name": "r²SCAN+rVV10, from the Berry phases and stresses of strained cells, the Born charges and the vibrations at Γ, at 0 K, with the response to a field in r²SCAN", "program": "dft", "known_error": "In our tests of r²SCAN on three crystals like wurtzite, d₃₃ was 2 to 20% from the measured one, and a soft crystal's coefficients, or those whose electrons' and atoms' parts largely cancel, can be much further off."}, "notes": ["The coefficients are the independent ones of one domain, in Voigt's notation, with x along a and y in the plane of a and b. e is for a held strain, and d for a free crystal. Both change sign in the inverted crystal.", "The values leave out spin–orbit coupling.", "The remaining notes are on the crystal's structure and ground state.", "The gap in r²SCAN+rVV10 is typically 20 to 30% too narrow, by our tests.", "With spin–orbit coupling a gap in r²SCAN+rVV10 is usually too narrow, so it needn't be nearer the real one than the gap without."], "structure": {"cell": {"a": 5.737, "c": 11.21}, "sites": [["Mg", "2a", 0, 0, 0], ["Zn", "2c", 0, 0.5, 0.25], ["Sn", "2b", 0, 0, 0.5], ["Se", "8g", 0.2352, 0.259, 0.6395]], "relaxed_in": "r²SCAN+rVV10", "starting_structure": "a calculated one from the Alexandria database"}, "values": {"largest_longitudinal_e_C_per_m2": 0.22, "largest_longitudinal_d_pC_per_N": 3.9, "largest_shear_d_pC_per_N": 7.1, "size_of_hydrostatic_d_pC_per_N": 0.0, "largest_longitudinal_g_mV_m_per_N": 47.7, "largest_thickness_coupling_k2_percent": 0.8, "largest_shear_thickness_coupling_k2_percent": 1.7, "largest_clamped_film_e31f_C_per_m2": 0.2, "largest_harvesting_figure_GPa": 0.5, "e_C_per_m2": {"e14": 0.19, "e15": 0.06, "e31": 0.03, "e36": 0.18}, "d_pC_per_N": {"d14": 6.7, "d15": 2.3, "d31": 0.9, "d36": 6.1}, "elastic_constants_GPa": {"C11": 50.9, "C12": 29.8, "C13": 29.9, "C33": 53.6, "C44": 28.0, "C66": 29.3, "C16": 1.1}}, "ground_state": {"method": "r²SCAN+rVV10", "program": "dft", "energy_above_hull_meV_per_atom": 43, "magnetic_order": "none"}, "notes_on_the_results": {"notes": ["The longitudinal e is largest in size along (x, y, z) = (0.65, 0.49, 0.58), at +0.22 C/m². Of that, −0.49 comes from the electrons with the atoms held, and +0.71 from the atoms' shifts.", "A plate's most nearly longitudinal thickness vibration has a coupling k² of up to 0.8%, with the plate's normal along (x, y, z) = (0.67, 0.48, 0.56). Along it, the static permittivity with the cell held is 9.2, and the stiffness against stretching is 74 GPa. A shear thickness vibration's k² is up to 1.7%, with the normal along (x, y, z) = (0.81, 0.58, 0.00). Its motion is along (x, y, z) = (0.00, 0.00, 1.00), with an e of 0.20 C/m² in size and a stiffness at zero field of 28.0 GPa. The static permittivity along that normal is 8.9.", "In a film that its substrate holds in the plane, the transverse coefficient e₃₁,f, which is the charge on its faces for a stretch in the plane, is up to 0.20 C/m² in size, with the film's normal along (x, y, z) = (0.15, 0.99, 0.05). With that normal, e₃₁,f is +0.20 C/m² for a stretch along (x, y, z) = (0.70, −0.14, 0.71), against −0.19 for one across that. Of the +0.20, −0.42 comes from the electrons with the atoms held, and +0.62 from the atoms' shifts. The harvesting figure e₃₁,f²/ε is up to 0.50 GPa, with the normal along (x, y, z) = (0.15, 0.99, 0.05), where the film's relative permittivity is 8.9.", "In size, the largest longitudinal d is 3.9 pC/N, along (x, y, z) = (0.66, 0.48, 0.58). The largest voltage coefficient g of a plate with electrodes on its faces, which is d over the free crystal's permittivity, both along its normal, is 47.7 mV m/N, along (x, y, z) = (0.67, 0.48, 0.57). The largest shear coefficient of any cut is 7.1 pC/N in size, with the field along (x, y, z) = (0.16, 0.99, 0.00), and the shear in the plane normal to the field. The crystal isn't polar, so an equal pressure on all sides gives no polarisation."]}, "run_times": {"this_property": ["r²SCAN+rVV10 finite-difference Γ-point phonons with their ground state (7 atoms, 75 k-points): 41 s on 16 vCPUs (AMD EPYC).", "r²SCAN DFPT permittivity and Born charges with their ground state (7 atoms, 75 k-points, 7×7×7 k-mesh for the density and further k-points of its own for the field's response): 43 s on 16 vCPUs (AMD EPYC).", "r²SCAN+rVV10 single point with Berry-phase polarisation, 3 runs (7 atoms, 6×6×6 k-mesh): 17 to 25 s each on 4 vCPUs (AMD EPYC), summing to 62 s.", "r²SCAN+rVV10 single point with Berry-phase polarisation, 2 runs (7 atoms, 6×6×6 k-mesh): 15 s each on 16 vCPUs (AMD EPYC).", "Together these used 35 vCPU-minutes."]}}